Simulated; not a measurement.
{"material": "amorphous BeHfO₃ on GaN", "family": "amorphous insulators on GaN and silicon carbide", "design": {"channel": "GaN", "host": "Be", "guest": "Hf", "share": 0.5, "nitrogen": 0}, "what": "one periodic stack of amorphous BeHfO₃ and GaN(0001), with two interfaces", "formula": "Be24Ga120Hf24H18N120O81", "method": "Quenched from the melt with the learned potential PET-MAD, and partly relaxed in r²SCAN with the channel's inner planes held. The barriers use this stack's line-up, HSE06 edges for the channel, and dielectric-dependent PBE0 edges for the vibrating glass. The channel is two mirrored halves, whose backs are capped with hydrogen and face each other across a gap.", "check_against_measurements": {"summary": "Barriers for holes were compared with 18 photoemission values from three groups, mostly of simple oxides on GaN. A change of insulator within one group's values was 0.63 eV off, against 1.03 eV for predicting no change, but among the metal oxides alone it was hardly better than predicting no change. Barriers for electrons failed the same check (1.6 eV off, no better than no change), and oxynitrides, the interface's own dipole and the other properties are unchecked.", "properties": {"barrier for holes": {"bar": "missed, with an error in a change of 0.63 eV, where 0.5 was allowed and predicting no change gives 1.03", "least_change_taken_as_resolved": "0.65 eV"}}, "failed": {"barrier for electrons": "an error in a change of 1.63 eV, against a bar of 0.50 and 1.60 for predicting no change"}}, "known_limit": "Against 12 measured cases on GaN and SiC, ten of this method's conduction edges were within about 0.8 eV, as often high as low. MgO's was about 3 eV too low, and that of an oxide of Al and Ti 1.5 eV too high. So a change in the barrier for electrons between insulators was no better than predicting none.", "caveats": ["By our own rule, a cell is partly crystallised if its cations' strongest Bragg peak is over half a perfect crystal's. Glassy ones have 0.15 to 0.4 of it, and some lie between.", "The hybrid's gaps of these glasses can miss those of real films by about 2 eV either way. Silica's is 9.9 eV against a measured 8.9 (Afanas'ev and Stesmans, 2000), and MgO's barriers on GaN are 2.3 eV for holes and 0.1 for electrons, against a measured 1.2 and 2.8 (Supardan and colleagues, 2019)."], "against_photoemission": "This very pair wasn't compared. In the check's HfO₂ on GaN, the barrier for holes is 0.31 eV above the median of 2 series of measurements (whose values span 1.3 eV). This design may miss by another amount.", "quench_ps": 14.1, "partly_crystallised": false, "strongest_bragg_peak_of_the_cations": 0.324, "barriers_ev": {"electrons": 1.995, "holes": 1.396}, "r2scan_gap_at_one_k_point_ev": 2.31, "largest_force_left_ev_angstrom": 0.115, "structure_from_learned_potential": {"lattice_angstrom": [[9.567, 5.524, 0.0], [-9.567, 5.524, 0.0], [0.0, 0.0, 43.624]], "sites_fractional": [["Ga", 0.9967, 0.4979, 0.6439], ["Ga", 0.1694, 0.8395, 0.6392], ["Ga", 0.9993, 0.996, 0.642], ["Ga", 0.171, 0.3357, 0.6425], ["Ga", 0.338, 0.6714, 0.6445], ["Ga", 0.3315, 0.1702, 0.6455], ["Ga", 0.5017, 0.5009, 0.6468], ["Ga", 0.6634, 0.8339, 0.6446], ["Ga", 0.5086, 0.0091, 0.6412], ["Ga", 0.6642, 0.3327, 0.6422], ["Ga", 0.837, 0.6653, 0.6439], ["Ga", 0.8398, 0.1689, 0.6427], ["N", 0.1671, 0.6664, 0.6299], ["N", 0.3394, 0.0089, 0.6278], ["N", 0.1647, 0.1654, 0.6285], ["N", 0.3383, 0.5053, 0.6294], ["N", 0.502, 0.8375, 0.6281], ["N", 0.4976, 0.3347, 0.6291], ["N", 0.6684, 0.6676, 0.6312], ["N", 0.8313, 0.9977, 0.6286], ["N", 0.6759, 0.1726, 0.6278], ["N", 0.8321, 0.4988, 0.6281], ["N", 0.9983, 0.8302, 0.6268], ["N", 0.0045, 0.3361, 0.6281], ["Ga", 0.1667, 0.6656, 0.5842], ["Ga", 0.3348, 0.0026, 0.5833], ["Ga", 0.1668, 0.1665, 0.5838], ["Ga", 0.3348, 0.5012, 0.5844], ["Ga", 0.5004, 0.8336, 0.5837], ["Ga", 0.4989, 0.3336, 0.5844], ["Ga", 0.6665, 0.6664, 0.585], ["Ga", 0.8325, 0.9993, 0.5839], ["Ga", 0.6684, 0.1678, 0.5833], ["Ga", 0.8334, 0.5, 0.5837], ["Ga", 0.9989, 0.8325, 0.5828], ["Ga", 0.0007, 0.3338, 0.5837], ["N", 0.0, 0.5, 0.569], ["N", 0.1667, 0.8333, 0.569], ["N", 0.0, 0.0, 0.569], ["N", 0.1667, 0.3333, 0.569], ["N", 0.3333, 0.6667, 0.569], ["N", 0.3333, 0.1667, 0.569], ["N", 0.5, 0.5, 0.569], ["N", 0.6667, 0.8333, 0.569], ["N", 0.5, 0.0, 0.569], ["N", 0.6667, 0.3333, 0.569], ["N", 0.8333, 0.6667, 0.569], ["N", 0.8333, 0.1667, 0.569], ["Ga", 0.0, 0.5, 0.5241], ["Ga", 0.1667, 0.8333, 0.5241], ["Ga", 0.0, 0.0, 0.5241], ["Ga", 0.1667, 0.3333, 0.5241], ["Ga", 0.3333, 0.6667, 0.5241], ["Ga", 0.3333, 0.1667, 0.5241], ["Ga", 0.5, 0.5, 0.5241], ["Ga", 0.6667, 0.8333, 0.5241], ["Ga", 0.5, 0.0, 0.5241], ["Ga", 0.6667, 0.3333, 0.5241], ["Ga", 0.8333, 0.6667, 0.5241], ["Ga", 0.8333, 0.1667, 0.5241], ["N", 0.1667, 0.6667, 0.5094], ["N", 0.3333, 1.0, 0.5094], ["N", 0.1667, 0.1667, 0.5094], ["N", 0.3333, 0.5, 0.5094], ["N", 0.5, 0.8333, 0.5094], ["N", 0.5, 0.3333, 0.5094], ["N", 0.6667, 0.6667, 0.5094], ["N", 0.8333, 1.0, 0.5094], ["N", 0.6667, 0.1667, 0.5094], ["N", 0.8333, 0.5, 0.5094], ["N", 0.0, 0.8333, 0.5094], ["N", 1.0, 0.3333, 0.5094], ["Ga", 0.1667, 0.6667, 0.4646], ["Ga", 0.3333, 1.0, 0.4646], ["Ga", 0.1667, 0.1667, 0.4646], ["Ga", 0.3333, 0.5, 0.4646], ["Ga", 0.5, 0.8333, 0.4646], ["Ga", 0.5, 0.3333, 0.4646], ["Ga", 0.6667, 0.6667, 0.4646], ["Ga", 0.8333, 1.0, 0.4646], ["Ga", 0.6667, 0.1667, 0.4646], ["Ga", 0.8333, 0.5, 0.4646], ["Ga", 0.0, 0.8333, 0.4646], ["Ga", 1.0, 0.3333, 0.4646], ["N", 0.0, 0.5, 0.4499], ["N", 0.1667, 0.8333, 0.4499], ["N", 0.0, 0.0, 0.4499], ["N", 0.1667, 0.3333, 0.4499], ["N", 0.3333, 0.6667, 0.4499], ["N", 0.3333, 0.1667, 0.4499], ["N", 0.5, 0.5, 0.4499], ["N", 0.6667, 0.8333, 0.4499], ["N", 0.5, 0.0, 0.4499], ["N", 0.6667, 0.3333, 0.4499], ["N", 0.8333, 0.6667, 0.4499], ["N", 0.8333, 0.1667, 0.4499], ["Ga", 0.0, 0.5, 0.405], ["Ga", 0.1667, 0.8333, 0.405], ["Ga", 0.0, 0.0, 0.405], ["Ga", 0.1667, 0.3333, 0.405], ["Ga", 0.3333, 0.6667, 0.405], ["Ga", 0.3333, 0.1667, 0.405], ["Ga", 0.5, 0.5, 0.405], ["Ga", 0.6667, 0.8333, 0.405], ["Ga", 0.5, 0.0, 0.405], ["Ga", 0.6667, 0.3333, 0.405], ["Ga", 0.8333, 0.6667, 0.405], ["Ga", 0.8333, 0.1667, 0.405], ["N", 0.1667, 0.6667, 0.3904], ["N", 0.3333, 1.0, 0.3904], ["N", 0.1667, 0.1667, 0.3904], ["N", 0.3333, 0.5, 0.3904], ["N", 0.5, 0.8333, 0.3904], ["N", 0.5, 0.3333, 0.3904], ["N", 0.6667, 0.6667, 0.3904], ["N", 0.8333, 1.0, 0.3904], ["N", 0.6667, 0.1667, 0.3904], ["N", 0.8333, 0.5, 0.3904], ["N", 0.0, 0.8333, 0.3904], ["N", 1.0, 0.3333, 0.3904], ["H", 0.3333, 1.0, 0.367], ["H", 0.1667, 0.1667, 0.367], ["H", 0.3333, 0.5, 0.367], ["H", 0.5, 0.8333, 0.367], ["H", 0.6667, 0.6667, 0.367], ["H", 0.6667, 0.1667, 0.367], ["H", 0.8333, 0.5, 0.367], ["H", 0.0, 0.8333, 0.367], ["H", 1.0, 0.3333, 0.367], ["Ga", 0.0015, 0.4976, 0.0009], ["Ga", 0.1699, 0.8321, 0.9994], ["Ga", 0.9963, 0.996, 0.0018], ["Ga", 0.1614, 0.3258, 0.0007], ["Ga", 0.3322, 0.6631, 0.0008], ["Ga", 0.3296, 0.1625, 0.9995], ["Ga", 0.4983, 0.4968, 0.0001], ["Ga", 0.6673, 0.8316, 0.9986], ["Ga", 0.5012, 0.9992, 0.9983], ["Ga", 0.6644, 0.3297, 0.0036], ["Ga", 0.8324, 0.6626, 0.9995], ["Ga", 0.8301, 0.1611, 0.001], ["N", 0.1668, 0.6647, 0.0152], ["N", 0.3355, 0.9995, 0.014], ["N", 0.1647, 0.1612, 0.0153], ["N", 0.3299, 0.494, 0.0144], ["N", 0.501, 0.8324, 0.0135], ["N", 0.4934, 0.3292, 0.0153], ["N", 0.6664, 0.6654, 0.0143], ["N", 0.8297, 0.9955, 0.0153], ["N", 0.6648, 0.162, 0.0153], ["N", 0.8356, 0.4994, 0.015], ["N", 0.0004, 0.8291, 0.0139], ["N", 0.9963, 0.3291, 0.0152], ["Ga", 0.1668, 0.6666, 0.0596], ["Ga", 0.3341, 0.0002, 0.059], ["Ga", 0.167, 0.1662, 0.0598], ["Ga", 0.333, 0.4991, 0.0593], ["Ga", 0.5007, 0.8338, 0.0588], ["Ga", 0.4981, 0.3327, 0.0598], ["Ga", 0.6668, 0.6669, 0.0591], ["Ga", 0.8324, 0.9991, 0.0598], ["Ga", 0.6661, 0.1652, 0.0598], ["Ga", 0.8344, 0.5008, 0.0598], ["Ga", 0.0003, 0.8323, 0.0591], ["Ga", 0.9995, 0.3328, 0.0597], ["N", 0.0, 0.5, 0.0742], ["N", 0.1667, 0.8333, 0.0742], ["N", 0.0, 0.0, 0.0742], ["N", 0.1667, 0.3333, 0.0742], ["N", 0.3333, 0.6667, 0.0742], ["N", 0.3333, 0.1667, 0.0742], ["N", 0.5, 0.5, 0.0742], ["N", 0.6667, 0.8333, 0.0742], ["N", 0.5, 0.0, 0.0742], ["N", 0.6667, 0.3333, 0.0742], ["N", 0.8333, 0.6667, 0.0742], ["N", 0.8333, 0.1667, 0.0742], ["Ga", 0.0, 0.5, 0.1191], ["Ga", 0.1667, 0.8333, 0.1191], ["Ga", 0.0, 0.0, 0.1191], ["Ga", 0.1667, 0.3333, 0.1191], ["Ga", 0.3333, 0.6667, 0.1191], ["Ga", 0.3333, 0.1667, 0.1191], ["Ga", 0.5, 0.5, 0.1191], ["Ga", 0.6667, 0.8333, 0.1191], ["Ga", 0.5, 0.0, 0.1191], ["Ga", 0.6667, 0.3333, 0.1191], ["Ga", 0.8333, 0.6667, 0.1191], ["Ga", 0.8333, 0.1667, 0.1191], ["N", 0.1667, 0.6667, 0.1337], ["N", 0.3333, 1.0, 0.1337], ["N", 0.1667, 0.1667, 0.1337], ["N", 0.3333, 0.5, 0.1337], ["N", 0.5, 0.8333, 0.1337], ["N", 0.5, 0.3333, 0.1337], ["N", 0.6667, 0.6667, 0.1337], ["N", 0.8333, 1.0, 0.1337], ["N", 0.6667, 0.1667, 0.1337], ["N", 0.8333, 0.5, 0.1337], ["N", 0.0, 0.8333, 0.1337], ["N", 1.0, 0.3333, 0.1337], ["Ga", 0.1667, 0.6667, 0.1786], ["Ga", 0.3333, 1.0, 0.1786], ["Ga", 0.1667, 0.1667, 0.1786], ["Ga", 0.3333, 0.5, 0.1786], ["Ga", 0.5, 0.8333, 0.1786], ["Ga", 0.5, 0.3333, 0.1786], ["Ga", 0.6667, 0.6667, 0.1786], ["Ga", 0.8333, 1.0, 0.1786], ["Ga", 0.6667, 0.1667, 0.1786], ["Ga", 0.8333, 0.5, 0.1786], ["Ga", 0.0, 0.8333, 0.1786], ["Ga", 1.0, 0.3333, 0.1786], ["N", 0.0, 0.5, 0.1933], ["N", 0.1667, 0.8333, 0.1933], ["N", 0.0, 0.0, 0.1933], ["N", 0.1667, 0.3333, 0.1933], ["N", 0.3333, 0.6667, 0.1933], ["N", 0.3333, 0.1667, 0.1933], ["N", 0.5, 0.5, 0.1933], ["N", 0.6667, 0.8333, 0.1933], ["N", 0.5, 0.0, 0.1933], ["N", 0.6667, 0.3333, 0.1933], ["N", 0.8333, 0.6667, 0.1933], ["N", 0.8333, 0.1667, 0.1933], ["Ga", 0.0, 0.5, 0.2381], ["Ga", 0.1667, 0.8333, 0.2381], ["Ga", 0.0, 0.0, 0.2381], ["Ga", 0.1667, 0.3333, 0.2381], ["Ga", 0.3333, 0.6667, 0.2381], ["Ga", 0.3333, 0.1667, 0.2381], ["Ga", 0.5, 0.5, 0.2381], ["Ga", 0.6667, 0.8333, 0.2381], ["Ga", 0.5, 0.0, 0.2381], ["Ga", 0.6667, 0.3333, 0.2381], ["Ga", 0.8333, 0.6667, 0.2381], ["Ga", 0.8333, 0.1667, 0.2381], ["N", 0.1667, 0.6667, 0.2528], ["N", 0.3333, 1.0, 0.2528], ["N", 0.1667, 0.1667, 0.2528], ["N", 0.3333, 0.5, 0.2528], ["N", 0.5, 0.8333, 0.2528], ["N", 0.5, 0.3333, 0.2528], ["N", 0.6667, 0.6667, 0.2528], ["N", 0.8333, 1.0, 0.2528], ["N", 0.6667, 0.1667, 0.2528], ["N", 0.8333, 0.5, 0.2528], ["N", 0.0, 0.8333, 0.2528], ["N", 1.0, 0.3333, 0.2528], ["H", 0.3333, 1.0, 0.2762], ["H", 0.1667, 0.1667, 0.2762], ["H", 0.3333, 0.5, 0.2762], ["H", 0.5, 0.8333, 0.2762], ["H", 0.6667, 0.6667, 0.2762], ["H", 0.6667, 0.1667, 0.2762], ["H", 0.8333, 0.5, 0.2762], ["H", 0.0, 0.8333, 0.2762], ["H", 1.0, 0.3333, 0.2762], ["O", 0.9327, 0.6336, 0.744], ["Hf", 0.4636, 0.6364, 0.929], ["O", 0.3126, 0.2, 0.6869], ["Be", 0.5618, 0.1754, 0.7051], ["O", 0.3814, 0.4624, 0.9006], ["O", 0.459, 0.8395, 0.7358], ["O", 0.6758, 0.5379, 0.74], ["O", 0.9633, 0.4576, 0.6856], ["Hf", 0.6815, 0.0086, 0.924], ["O", 0.7095, 0.7269, 0.7836], ["O", 0.1974, 0.8296, 0.9579], ["O", 0.9979, 0.618, 0.8034], ["Be", 0.4048, 0.8353, 0.7723], ["O", 0.5375, 0.8193, 0.9059], ["Hf", 0.0949, 0.5988, 0.7593], ["Hf", 0.5724, 0.0212, 0.8173], ["O", 0.4139, 0.5625, 0.7946], ["Hf", 0.831, 0.982, 0.7087], ["O", 0.6482, 0.3219, 0.6846], ["O", 0.5188, 0.2629, 0.9089], ["O", 0.669, 0.2065, 0.8391], ["O", 0.6108, 0.4522, 0.87], ["O", 0.1826, 0.8792, 0.6805], ["O", 0.6692, 0.6555, 0.9075], ["O", 0.2801, 0.8708, 0.9013], ["Hf", 0.1963, 0.4517, 0.8761], ["O", 0.1859, 0.5003, 0.7365], ["Be", 0.5127, 0.5105, 0.7251], ["O", 0.1215, 0.2802, 0.9598], ["O", 0.5458, 0.6679, 0.7371], ["O", 0.0937, 0.4504, 0.7901], ["Be", 0.7256, 0.4818, 0.8454], ["O", 0.7967, 0.4416, 0.9098], ["O", 0.2972, 0.1348, 0.9561], ["O", 0.4778, 0.4842, 0.6886], ["O", 0.0365, 0.3259, 0.8436], ["O", 0.5188, 0.0388, 0.6831], ["Hf", 0.1576, 0.8331, 0.8135], ["Be", 0.2817, 0.1054, 0.7151], ["O", 0.309, 0.628, 0.8475], ["Be", 0.1258, 0.2428, 0.8328], ["O", 0.8507, 0.458, 0.8545], ["O", 0.5452, 0.8391, 0.7873], ["Be", 0.9322, 0.5233, 0.8888], ["O", 0.0364, 0.9153, 0.9103], ["Hf", 0.0155, 0.8147, 0.7118], ["O", 0.8515, 0.8307, 0.733], ["Hf", 0.1592, 0.6696, 0.9305], ["O", 0.0988, 0.2629, 0.9047], ["Be", 0.1838, 0.0559, 0.8578], ["Hf", 0.8206, 0.6196, 0.783], ["O", 0.0655, 0.0955, 0.8513], ["Hf", 0.8439, 0.8274, 0.9291], ["O", 0.2293, 0.0194, 0.7935], ["Be", 0.7031, 0.7048, 0.7438], ["O", 0.3708, 0.7216, 0.6859], ["O", 0.9116, 0.3921, 0.74], ["Hf", 0.9225, 0.3775, 0.8161], ["Be", 0.9125, 0.9877, 0.8632], ["O", 0.3333, 0.6542, 0.9587], ["O", 0.5462, 0.0531, 0.8964], ["Hf", 0.4023, 0.814, 0.8722], ["O", 0.973, 0.8338, 0.7947], ["Be", 0.3578, 0.1525, 0.807], ["Hf", 0.6854, 0.2626, 0.8838], ["Be", 0.6109, 0.5956, 0.8749], ["O", 0.6519, 0.8433, 0.6882], ["Be", 0.656, 0.8061, 0.8463], ["O", 0.1701, 0.2366, 0.7955], ["O", 0.8132, 0.2021, 0.7877], ["Hf", 0.9796, 0.3126, 0.933], ["Be", 0.5487, 0.6984, 0.7788], ["O", 0.816, 0.6551, 0.9563], ["Be", 0.8576, 0.1062, 0.7683], ["O", 0.2615, 0.1278, 0.8959], ["O", 0.2905, 0.3775, 0.8461], ["O", 0.595, 0.9043, 0.8491], ["O", 0.5117, 0.5132, 0.9575], ["O", 0.3558, 0.3781, 0.7365], ["Be", 0.3281, 0.3492, 0.6986], ["O", 0.7366, 0.0175, 0.7439], ["O", 0.0254, 0.6797, 0.8994], ["Hf", 0.3462, 0.879, 0.7049], ["O", 0.8084, 0.2018, 0.9032], ["Be", 0.6242, 0.3596, 0.7963], ["O", 0.7723, 0.3996, 0.7843], ["O", 0.3417, 0.1666, 0.8416], ["O", 0.1713, 0.7685, 0.7299], ["O", 0.5071, 0.0189, 0.7735], ["O", 0.2545, 0.7557, 0.7847], ["Hf", 0.0737, 0.0481, 0.7732], ["Be", 0.407, 0.5734, 0.8314], ["Hf", 0.7932, 0.4604, 0.714], ["O", 0.6499, 0.34, 0.9631], ["O", 0.672, 0.4981, 0.8149], ["O", 0.0369, 0.463, 0.8991], ["O", 0.2919, 0.6365, 0.9035], ["Be", 0.7775, 0.2886, 0.7611], ["O", 0.8655, 0.6443, 0.686], ["Be", 0.5035, 0.7496, 0.7109], ["O", 0.8296, 0.9684, 0.9], ["Hf", 0.0267, 0.3349, 0.7104], ["Hf", 0.2557, 0.4171, 0.7704], ["O", 0.9681, 0.9475, 0.6828], ["Hf", 0.3979, 0.311, 0.8744], ["Hf", 0.1314, 0.1237, 0.9304], ["O", 0.8904, 0.0108, 0.7895], ["O", 0.1383, 0.0136, 0.7325], ["O", 0.876, 0.1636, 0.6849], ["O", 0.3777, 0.9209, 0.8342], ["Be", 0.5908, 0.9448, 0.7563], ["O", 0.821, 0.1511, 0.9582], ["O", 0.8121, 0.8672, 0.8413], ["Hf", 0.661, 0.4718, 0.9339], ["O", 0.4876, 0.2335, 0.7869], ["O", 0.4037, 0.0844, 0.7262], ["Be", 0.101, 0.8375, 0.8898], ["O", 0.5534, 0.6483, 0.8501], ["Hf", 0.3921, 0.0513, 0.9259], ["Be", 0.8359, 0.8648, 0.8046], ["O", 0.0274, 0.4949, 0.9581], ["O", 0.9748, 0.9852, 0.9595], ["O", 0.6507, 0.2434, 0.7375], ["O", 0.675, 0.8376, 0.9547], ["O", 0.128, 0.8891, 0.8553], ["O", 0.5148, 0.0139, 0.955], ["O", 0.0004, 0.1746, 0.742], ["Be", 0.5025, 0.148, 0.7571], ["O", 0.1859, 0.3488, 0.6851]]}, "structure_after_r2scan": {"lattice_angstrom": [[9.567, 5.524, 0.0], [-9.567, 5.524, 0.0], [0.0, 0.0, 43.624]], "sites_fractional": [["Ga", 0.9967, 0.4993, 0.6437], ["Ga", 0.1697, 0.8407, 0.6393], ["Ga", 0.9997, 0.9973, 0.6418], ["Ga", 0.1712, 0.3376, 0.6425], ["Ga", 0.3385, 0.6734, 0.6446], ["Ga", 0.3315, 0.1718, 0.6454], ["Ga", 0.502, 0.5025, 0.6465], ["Ga", 0.6639, 0.8356, 0.6444], ["Ga", 0.5088, 0.0106, 0.6414], ["Ga", 0.6642, 0.334, 0.6421], ["Ga", 0.8377, 0.6669, 0.6439], ["Ga", 0.8408, 0.1706, 0.6426], ["N", 0.1674, 0.6678, 0.6298], ["N", 0.3396, 0.0102, 0.6279], ["N", 0.1649, 0.1672, 0.6285], ["N", 0.3387, 0.5072, 0.6293], ["N", 0.5024, 0.8392, 0.6281], ["N", 0.498, 0.3362, 0.629], ["N", 0.6691, 0.6693, 0.6311], ["N", 0.8318, 0.9993, 0.6285], ["N", 0.6763, 0.1739, 0.6279], ["N", 0.8321, 0.4999, 0.6281], ["N", 0.999, 0.8316, 0.6268], ["N", 0.005, 0.3377, 0.6281], ["Ga", 0.1669, 0.6658, 0.5842], ["Ga", 0.3349, 0.0028, 0.5834], ["Ga", 0.1668, 0.1667, 0.5839], ["Ga", 0.3348, 0.5015, 0.5844], ["Ga", 0.5004, 0.8339, 0.5837], ["Ga", 0.499, 0.3338, 0.5843], ["Ga", 0.6667, 0.6666, 0.585], ["Ga", 0.8326, 0.9995, 0.5839], ["Ga", 0.6684, 0.168, 0.5834], ["Ga", 0.8333, 0.5001, 0.5837], ["Ga", 0.9989, 0.8326, 0.5828], ["Ga", 0.0008, 0.334, 0.5837], ["N", 0.0, 0.5, 0.569], ["N", 0.1667, 0.8333, 0.569], ["N", 0.0, 0.0, 0.569], ["N", 0.1667, 0.3333, 0.569], ["N", 0.3333, 0.6667, 0.569], ["N", 0.3333, 0.1667, 0.569], ["N", 0.5, 0.5, 0.569], ["N", 0.6667, 0.8333, 0.569], ["N", 0.5, 0.0, 0.569], ["N", 0.6667, 0.3333, 0.569], ["N", 0.8333, 0.6667, 0.569], ["N", 0.8333, 0.1667, 0.569], ["Ga", 0.0, 0.5, 0.5241], ["Ga", 0.1667, 0.8333, 0.5241], ["Ga", 0.0, 0.0, 0.5241], ["Ga", 0.1667, 0.3333, 0.5241], ["Ga", 0.3333, 0.6667, 0.5241], ["Ga", 0.3333, 0.1667, 0.5241], ["Ga", 0.5, 0.5, 0.5241], ["Ga", 0.6667, 0.8333, 0.5241], ["Ga", 0.5, 0.0, 0.5241], ["Ga", 0.6667, 0.3333, 0.5241], ["Ga", 0.8333, 0.6667, 0.5241], ["Ga", 0.8333, 0.1667, 0.5241], ["N", 0.1667, 0.6667, 0.5094], ["N", 0.3333, 1.0, 0.5094], ["N", 0.1667, 0.1667, 0.5094], ["N", 0.3333, 0.5, 0.5094], ["N", 0.5, 0.8333, 0.5094], ["N", 0.5, 0.3333, 0.5094], ["N", 0.6667, 0.6667, 0.5094], ["N", 0.8333, 1.0, 0.5094], ["N", 0.6667, 0.1667, 0.5094], ["N", 0.8333, 0.5, 0.5094], ["N", 0.0, 0.8333, 0.5094], ["N", 1.0, 0.3333, 0.5094], ["Ga", 0.1667, 0.6667, 0.4646], ["Ga", 0.3333, 1.0, 0.4646], ["Ga", 0.1667, 0.1667, 0.4646], ["Ga", 0.3333, 0.5, 0.4646], ["Ga", 0.5, 0.8333, 0.4646], ["Ga", 0.5, 0.3333, 0.4646], ["Ga", 0.6667, 0.6667, 0.4646], ["Ga", 0.8333, 1.0, 0.4646], ["Ga", 0.6667, 0.1667, 0.4646], ["Ga", 0.8333, 0.5, 0.4646], ["Ga", 0.0, 0.8333, 0.4646], ["Ga", 1.0, 0.3333, 0.4646], ["N", 0.0, 0.5, 0.4499], ["N", 0.1667, 0.8333, 0.4499], ["N", 0.0, 0.0, 0.4499], ["N", 0.1667, 0.3333, 0.4499], ["N", 0.3333, 0.6667, 0.4499], ["N", 0.3333, 0.1667, 0.4499], ["N", 0.5, 0.5, 0.4499], ["N", 0.6667, 0.8333, 0.4499], ["N", 0.5, 0.0, 0.4499], ["N", 0.6667, 0.3333, 0.4499], ["N", 0.8333, 0.6667, 0.4499], ["N", 0.8333, 0.1667, 0.4499], ["Ga", 0.0, 0.5, 0.405], ["Ga", 0.1667, 0.8333, 0.405], ["Ga", 0.0, 0.0, 0.405], ["Ga", 0.1667, 0.3333, 0.405], ["Ga", 0.3333, 0.6667, 0.405], ["Ga", 0.3333, 0.1667, 0.405], ["Ga", 0.5, 0.5, 0.405], ["Ga", 0.6667, 0.8333, 0.405], ["Ga", 0.5, 0.0, 0.405], ["Ga", 0.6667, 0.3333, 0.405], ["Ga", 0.8333, 0.6667, 0.405], ["Ga", 0.8333, 0.1667, 0.405], ["N", 0.1667, 0.6667, 0.3904], ["N", 0.3333, 1.0, 0.3904], ["N", 0.1667, 0.1667, 0.3904], ["N", 0.3333, 0.5, 0.3904], ["N", 0.5, 0.8333, 0.3904], ["N", 0.5, 0.3333, 0.3904], ["N", 0.6667, 0.6667, 0.3904], ["N", 0.8333, 1.0, 0.3904], ["N", 0.6667, 0.1667, 0.3904], ["N", 0.8333, 0.5, 0.3904], ["N", 0.0, 0.8333, 0.3904], ["N", 1.0, 0.3333, 0.3904], ["H", 0.3333, 1.0, 0.367], ["H", 0.1667, 0.1667, 0.367], ["H", 0.3333, 0.5, 0.367], ["H", 0.5, 0.8333, 0.367], ["H", 0.6667, 0.6667, 0.367], ["H", 0.6667, 0.1667, 0.367], ["H", 0.8333, 0.5, 0.367], ["H", 0.0, 0.8333, 0.367], ["H", 1.0, 0.3333, 0.367], ["Ga", 0.0017, 0.4981, 0.0006], ["Ga", 0.1691, 0.8321, 0.9992], ["Ga", 0.9958, 0.9961, 0.0016], ["Ga", 0.1605, 0.3251, 0.0007], ["Ga", 0.3317, 0.6638, 0.0007], ["Ga", 0.329, 0.1625, 0.9994], ["Ga", 0.4976, 0.4971, 0.9998], ["Ga", 0.6666, 0.8317, 0.9985], ["Ga", 0.5009, 0.9995, 0.9983], ["Ga", 0.664, 0.3305, 0.003], ["Ga", 0.8317, 0.6627, 0.9992], ["Ga", 0.8301, 0.1621, 0.0006], ["N", 0.1665, 0.6651, 0.0151], ["N", 0.3352, 0.9995, 0.0139], ["N", 0.1641, 0.1609, 0.0153], ["N", 0.3291, 0.4942, 0.0143], ["N", 0.5008, 0.8329, 0.0136], ["N", 0.493, 0.3296, 0.0151], ["N", 0.6658, 0.6655, 0.0141], ["N", 0.8295, 0.9961, 0.0151], ["N", 0.6649, 0.163, 0.0151], ["N", 0.8356, 0.4998, 0.0148], ["N", 0.9998, 0.8293, 0.0139], ["N", 0.9961, 0.3296, 0.0151], ["Ga", 0.1667, 0.6667, 0.0595], ["Ga", 0.334, 0.0002, 0.0589], ["Ga", 0.1669, 0.1661, 0.0597], ["Ga", 0.3328, 0.4991, 0.0592], ["Ga", 0.5008, 0.834, 0.0588], ["Ga", 0.498, 0.3328, 0.0596], ["Ga", 0.6668, 0.667, 0.059], ["Ga", 0.8323, 0.9993, 0.0596], ["Ga", 0.6662, 0.1654, 0.0596], ["Ga", 0.8344, 0.5009, 0.0595], ["Ga", 0.0002, 0.8323, 0.059], ["Ga", 0.9994, 0.3329, 0.0596], ["N", 0.0, 0.5, 0.0742], ["N", 0.1667, 0.8333, 0.0742], ["N", 0.0, 0.0, 0.0742], ["N", 0.1667, 0.3333, 0.0742], ["N", 0.3333, 0.6667, 0.0742], ["N", 0.3333, 0.1667, 0.0742], ["N", 0.5, 0.5, 0.0742], ["N", 0.6667, 0.8333, 0.0742], ["N", 0.5, 0.0, 0.0742], ["N", 0.6667, 0.3333, 0.0742], ["N", 0.8333, 0.6667, 0.0742], ["N", 0.8333, 0.1667, 0.0742], ["Ga", 0.0, 0.5, 0.1191], ["Ga", 0.1667, 0.8333, 0.1191], ["Ga", 0.0, 0.0, 0.1191], ["Ga", 0.1667, 0.3333, 0.1191], ["Ga", 0.3333, 0.6667, 0.1191], ["Ga", 0.3333, 0.1667, 0.1191], ["Ga", 0.5, 0.5, 0.1191], ["Ga", 0.6667, 0.8333, 0.1191], ["Ga", 0.5, 0.0, 0.1191], ["Ga", 0.6667, 0.3333, 0.1191], ["Ga", 0.8333, 0.6667, 0.1191], ["Ga", 0.8333, 0.1667, 0.1191], ["N", 0.1667, 0.6667, 0.1337], ["N", 0.3333, 1.0, 0.1337], ["N", 0.1667, 0.1667, 0.1337], ["N", 0.3333, 0.5, 0.1337], ["N", 0.5, 0.8333, 0.1337], ["N", 0.5, 0.3333, 0.1337], ["N", 0.6667, 0.6667, 0.1337], ["N", 0.8333, 1.0, 0.1337], ["N", 0.6667, 0.1667, 0.1337], ["N", 0.8333, 0.5, 0.1337], ["N", 0.0, 0.8333, 0.1337], ["N", 1.0, 0.3333, 0.1337], ["Ga", 0.1667, 0.6667, 0.1786], ["Ga", 0.3333, 1.0, 0.1786], ["Ga", 0.1667, 0.1667, 0.1786], ["Ga", 0.3333, 0.5, 0.1786], ["Ga", 0.5, 0.8333, 0.1786], ["Ga", 0.5, 0.3333, 0.1786], ["Ga", 0.6667, 0.6667, 0.1786], ["Ga", 0.8333, 1.0, 0.1786], ["Ga", 0.6667, 0.1667, 0.1786], ["Ga", 0.8333, 0.5, 0.1786], ["Ga", 0.0, 0.8333, 0.1786], ["Ga", 1.0, 0.3333, 0.1786], ["N", 0.0, 0.5, 0.1933], ["N", 0.1667, 0.8333, 0.1933], ["N", 0.0, 0.0, 0.1933], ["N", 0.1667, 0.3333, 0.1933], ["N", 0.3333, 0.6667, 0.1933], ["N", 0.3333, 0.1667, 0.1933], ["N", 0.5, 0.5, 0.1933], ["N", 0.6667, 0.8333, 0.1933], ["N", 0.5, 0.0, 0.1933], ["N", 0.6667, 0.3333, 0.1933], ["N", 0.8333, 0.6667, 0.1933], ["N", 0.8333, 0.1667, 0.1933], ["Ga", 0.0, 0.5, 0.2381], ["Ga", 0.1667, 0.8333, 0.2381], ["Ga", 0.0, 0.0, 0.2381], ["Ga", 0.1667, 0.3333, 0.2381], ["Ga", 0.3333, 0.6667, 0.2381], ["Ga", 0.3333, 0.1667, 0.2381], ["Ga", 0.5, 0.5, 0.2381], ["Ga", 0.6667, 0.8333, 0.2381], ["Ga", 0.5, 0.0, 0.2381], ["Ga", 0.6667, 0.3333, 0.2381], ["Ga", 0.8333, 0.6667, 0.2381], ["Ga", 0.8333, 0.1667, 0.2381], ["N", 0.1667, 0.6667, 0.2528], ["N", 0.3333, 1.0, 0.2528], ["N", 0.1667, 0.1667, 0.2528], ["N", 0.3333, 0.5, 0.2528], ["N", 0.5, 0.8333, 0.2528], ["N", 0.5, 0.3333, 0.2528], ["N", 0.6667, 0.6667, 0.2528], ["N", 0.8333, 1.0, 0.2528], ["N", 0.6667, 0.1667, 0.2528], ["N", 0.8333, 0.5, 0.2528], ["N", 0.0, 0.8333, 0.2528], ["N", 1.0, 0.3333, 0.2528], ["H", 0.3333, 1.0, 0.2762], ["H", 0.1667, 0.1667, 0.2762], ["H", 0.3333, 0.5, 0.2762], ["H", 0.5, 0.8333, 0.2762], ["H", 0.6667, 0.6667, 0.2762], ["H", 0.6667, 0.1667, 0.2762], ["H", 0.8333, 0.5, 0.2762], ["H", 0.0, 0.8333, 0.2762], ["H", 1.0, 0.3333, 0.2762], ["O", 0.9325, 0.6361, 0.7436], ["Hf", 0.4704, 0.6473, 0.9296], ["O", 0.3129, 0.2047, 0.6867], ["Be", 0.5615, 0.1799, 0.7051], ["O", 0.4119, 0.4866, 0.8966], ["O", 0.4599, 0.8442, 0.7359], ["O", 0.675, 0.5424, 0.7392], ["O", 0.9638, 0.4598, 0.6854], ["Hf", 0.6852, 0.015, 0.9233], ["O", 0.7112, 0.7312, 0.783], ["O", 0.1951, 0.8286, 0.9577], ["O", 0.9996, 0.6216, 0.803], ["Be", 0.4073, 0.8408, 0.7726], ["O", 0.5419, 0.8261, 0.9053], ["Hf", 0.0959, 0.603, 0.7591], ["Hf", 0.5788, 0.0278, 0.817], ["O", 0.4158, 0.5707, 0.794], ["Hf", 0.8317, 0.9855, 0.7085], ["O", 0.6486, 0.3251, 0.6844], ["O", 0.5181, 0.264, 0.9091], ["O", 0.673, 0.2132, 0.8389], ["O", 0.6066, 0.4504, 0.8699], ["O", 0.1822, 0.8798, 0.6805], ["O", 0.6705, 0.6593, 0.9074], ["O", 0.2841, 0.8722, 0.9012], ["Hf", 0.1977, 0.4561, 0.8748], ["O", 0.187, 0.5052, 0.7365], ["Be", 0.5133, 0.5153, 0.7249], ["O", 0.1183, 0.2766, 0.96], ["O", 0.5471, 0.6733, 0.7367], ["O", 0.0933, 0.4526, 0.7898], ["Be", 0.7252, 0.4897, 0.8462], ["O", 0.7972, 0.446, 0.9097], ["O", 0.2954, 0.1345, 0.9561], ["O", 0.4781, 0.4883, 0.6883], ["O", 0.0347, 0.3287, 0.8434], ["O", 0.5175, 0.0428, 0.6831], ["Hf", 0.1604, 0.8372, 0.813], ["Be", 0.2824, 0.1121, 0.7152], ["O", 0.3102, 0.6342, 0.8464], ["Be", 0.125, 0.2422, 0.8337], ["O", 0.8516, 0.4651, 0.8546], ["O", 0.5485, 0.8446, 0.7872], ["Be", 0.9324, 0.5266, 0.8887], ["O", 0.0339, 0.9154, 0.9092], ["Hf", 0.0155, 0.8178, 0.7119], ["O", 0.8511, 0.8334, 0.7327], ["Hf", 0.1617, 0.6715, 0.9299], ["O", 0.1138, 0.2762, 0.9049], ["Be", 0.1844, 0.0554, 0.8578], ["Hf", 0.8219, 0.6239, 0.783], ["O", 0.066, 0.095, 0.8516], ["Hf", 0.8433, 0.8266, 0.9288], ["O", 0.2313, 0.023, 0.793], ["Be", 0.704, 0.708, 0.7435], ["O", 0.3713, 0.7266, 0.6859], ["O", 0.9121, 0.3953, 0.7399], ["Hf", 0.9219, 0.3823, 0.8161], ["Be", 0.9145, 0.9888, 0.8636], ["O", 0.3354, 0.6597, 0.9587], ["O", 0.5488, 0.0583, 0.8962], ["Hf", 0.4065, 0.8203, 0.8718], ["O", 0.975, 0.8376, 0.7942], ["Be", 0.3583, 0.1562, 0.8067], ["Hf", 0.6866, 0.268, 0.8836], ["Be", 0.5766, 0.582, 0.8776], ["O", 0.6527, 0.8486, 0.6879], ["Be", 0.6617, 0.812, 0.8475], ["O", 0.1722, 0.2404, 0.7954], ["O", 0.8125, 0.205, 0.7876], ["Hf", 0.9827, 0.3162, 0.9324], ["Be", 0.5521, 0.705, 0.7781], ["O", 0.8147, 0.6566, 0.9562], ["Be", 0.8586, 0.1104, 0.7679], ["O", 0.2612, 0.1253, 0.8962], ["O", 0.2777, 0.3629, 0.8478], ["O", 0.6011, 0.9118, 0.8491], ["O", 0.508, 0.5134, 0.9572], ["O", 0.3554, 0.3834, 0.7365], ["Be", 0.3285, 0.3544, 0.6985], ["O", 0.7371, 0.0219, 0.7435], ["O", 0.0277, 0.6826, 0.8989], ["Hf", 0.3461, 0.8833, 0.7053], ["O", 0.8118, 0.2076, 0.9026], ["Be", 0.6266, 0.3639, 0.7966], ["O", 0.7734, 0.4042, 0.7837], ["O", 0.3437, 0.1658, 0.8415], ["O", 0.1724, 0.777, 0.7309], ["O", 0.5074, 0.023, 0.7735], ["O", 0.2571, 0.7585, 0.7846], ["Hf", 0.075, 0.0525, 0.7731], ["Be", 0.4192, 0.6023, 0.8295], ["Hf", 0.7928, 0.4629, 0.7141], ["O", 0.6497, 0.3436, 0.9627], ["O", 0.6743, 0.5029, 0.815], ["O", 0.0388, 0.467, 0.8986], ["O", 0.2963, 0.6383, 0.9032], ["Be", 0.7785, 0.2926, 0.7611], ["O", 0.8671, 0.6477, 0.6857], ["Be", 0.5044, 0.7556, 0.7109], ["O", 0.8329, 0.974, 0.9002], ["Hf", 0.0276, 0.3389, 0.7106], ["Hf", 0.2559, 0.422, 0.7708], ["O", 0.968, 0.9499, 0.6825], ["Hf", 0.3956, 0.3072, 0.8743], ["Hf", 0.1309, 0.1232, 0.9304], ["O", 0.891, 0.014, 0.7889], ["O", 0.1382, 0.0195, 0.7321], ["O", 0.8789, 0.167, 0.6846], ["O", 0.3825, 0.9256, 0.834], ["Be", 0.5923, 0.9504, 0.7564], ["O", 0.8231, 0.1545, 0.9578], ["O", 0.8159, 0.8713, 0.841], ["Hf", 0.6574, 0.4726, 0.9331], ["O", 0.4892, 0.239, 0.7869], ["O", 0.4043, 0.0908, 0.7263], ["Be", 0.099, 0.8384, 0.8893], ["O", 0.5543, 0.6558, 0.8497], ["Hf", 0.3932, 0.0527, 0.9259], ["Be", 0.8378, 0.8689, 0.8044], ["O", 0.0302, 0.496, 0.9579], ["O", 0.9744, 0.9832, 0.9594], ["O", 0.6515, 0.2468, 0.7374], ["O", 0.6716, 0.8364, 0.9545], ["O", 0.1312, 0.8906, 0.855], ["O", 0.5144, 0.0149, 0.9551], ["O", 0.0004, 0.1797, 0.742], ["Be", 0.5034, 0.1529, 0.7572], ["O", 0.1868, 0.354, 0.685]]}, "definitions": "The barrier for holes is the channel's valence edge less the insulator's, and that for electrons is the insulator's conduction edge less the channel's. By our own rule, the glass's valence edge passes over one filled level for every 20 anions, which in oxides usually puts it 0.2 to 0.7 eV under the highest, and with nitrogen can put it further. Its conduction edge passes over up to as many empty levels that are spread over fewer than ten atoms.", "run_times": ["r²SCAN and HSE06 on the channel's crystal (4 atoms): 11 s on 16 vCPUs (Intel Xeon).", "melt, quench and vibrations of the glass with PET-MAD, 6 runs (115 atoms): 3,082 to 3,896 s each on 4 vCPUs (AMD EPYC).", "r²SCAN relaxation of the glass in the DFT code, 6 runs (115 atoms): 161 to 520 s each on 16 vCPUs (AMD EPYC, Intel Xeon).", "levels of the glass in the DFT code, once with HSE06 and twice with dielectric-dependent PBE0, 6 runs (115 atoms): 367 to 739 s each on 16 vCPUs (AMD EPYC, Intel Xeon).", "melt and quench of the insulator on the channel with PET-MAD, 10 runs (297 atoms): 761 to 1,941 s each on 16 vCPUs (AMD EPYC, Intel Xeon).", "r²SCAN relaxation of the stack in the DFT code, 10 runs (387 atoms): 468 to 1,566 s each on 16 vCPUs (AMD EPYC, Intel Xeon)."]}